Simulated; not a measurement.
{"formula": "Cu2As2O7", "space_group": "C2/m", "property": "magnetic ground state among collinear orders", "method": {"name": "r²SCAN+U (U = 3 eV on Cu)", "program": "dft", "known_error": "It can choose the wrong order, or give one to a crystal that really has none, and on three antiferromagnets of divalent Cu in our tests, r²SCAN with a U made the strongest coupling 1.3 to 1.9 times the measured one. Its competing phases and elements may have used one too. Put on one zero, their energies agreed within 0.13 meV per atom in nine of ten, but about one magnetic run in fifty ended in another state."}, "notes": ["The moments are spins alone, and a site's is that within a sphere whose radius is about 0.4 of its atom's shortest bond.", "A label such as O3 counts that element's sites, in the structure's order.", "A real form can lie above another if it is made at high pressure or temperature. DFT can also misrank two forms, as r²SCAN puts rutile above anatase, and hcp Co above bcc.", "In our tests on ten oxides and oxychlorides of divalent Cu, the gap in r²SCAN with a U missed measured ones by 0.4 eV on average, and was from 1.0 too narrow to 0.4 too wide."], "caution": "Some of these results are doubtful; see the notes after them.", "structure": {"cell": {"a": 7.153, "b": 8.254, "c": 4.886, "beta": 110.78}, "sites": [["Cu", "4g", 0, 0.314, 0], ["As", "4i", 0.2085, 0, 0.4041], ["O", "2c", 0, 0, 0.5], ["O", "4i", 0.4002, 0, 0.7302], ["O", "8j", 0.2101, 0.1675, 0.2156]], "relaxed_in": "r²SCAN+U (U = 3 eV on Cu)", "starting_structure": "a calculated one from the Materials Project"}, "values": {"magnetic_order": "antiferromagnetic", "kind_of_order_is_decided_in_this_method": true, "net_moment_μB_per_formula_unit": 0.0, "site_moments_μB": {"Cu": [0.74, -0.74], "O3": [0.04, -0.04]}, "list_of_orders": [{"order": "the ground state's order (spins opposed in all of the Cu–Cu pairs at 3.07 Å, none at 3.73 Å and none at 4.89 Å)", "energy_meV_per_magnetic_atom": -13.4}, {"order": "spins opposed in all of the Cu–Cu pairs at 3.07 Å, all at 3.73 Å and all at 4.89 Å", "energy_meV_per_magnetic_atom": -12.7}, {"order": "spins opposed in all of the Cu–Cu pairs at 3.07 Å, none at 3.73 Å and all at 4.89 Å", "energy_meV_per_magnetic_atom": -8.6}, {"order": "spins opposed in all of the Cu–Cu pairs at 3.07 Å, all at 3.73 Å and none at 4.89 Å", "energy_meV_per_magnetic_atom": -7.9}, {"order": "parallel spins", "energy_meV_per_magnetic_atom": 0}]}, "ground_state": {"method": "r²SCAN+U", "program": "dft", "energy_above_hull_meV_per_atom": 15}, "notes_on_the_results": {"notes": ["By their coarse meshes of k-points, the list's energies can be several meV off.", "Another structure of this formula, a measured one (COD 4505377) in space group C2/c, lies 11 meV per atom below the crystal.", "Spins are opposed in all of the Cu–Cu pairs at 3.07 Å and in none at 3.73 Å. The spins form (010) layers 1.1 to 3.1 Å apart, two up and two down.", "This is the lowest state found from 13 collinear starts. The list's distances and energies, per Cu, are from rougher runs with fewer k-points, on the structure relaxed from parallel spins. With the full k-points, and relaxed only where that promised a gain, this state lies 13.4 meV per Cu below parallel spins. Relaxing this order promised next to no gain, so its structure is the one to which the parallel start relaxed. The list leaves out further states, from −7.3 up.", "The electrons with a U may settle in several states, and this is the lowest that a search found in this cell."]}}